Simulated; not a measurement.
{"material": "amorphous Si₅₆La₃₀Mg₈K₆ oxide", "nominal_atomic_percent": {"K": 2.24, "La": 11.19, "Mg": 2.99, "O": 62.69, "Si": 20.9}, "how_its_cells_were_made": "The learned potential PET-MAD-S 1.6 cooled 6 melts of about 101 atoms (starting temperature 3600 to 4200 K) at 79 to 92 K/ps, with its pressure corrected to DFT's, to 45% of their starting temperature, and then to 300 K in a few ps. VASP, in r²SCAN+rVV10 without spin, then relaxed each glass's atoms and volume at 0 K. Springs kept the hot anions from pairing. So fast a quench leaves more disorder than a real glass has, and the composition may really crystallise or unmix.", "cell": "Number 2 of 6. One cell's values scatter about the glass's.", "atoms_in_the_cell": {"K": 3, "La": 11, "Mg": 3, "O": 63, "Si": 21}, "structure": {"method": "A learned potential's quench, last relaxed in r²SCAN+rVV10 by our DFT code.", "cubic_cell_side_angstrom": 11.367, "positions_angstrom": {"K": [[10.37, 1.27, 5.29], [5.44, 5.81, 2.72], [8.64, 4.41, 0.51]], "La": [[4.67, 10.07, 8.81], [7.2, 4.45, 7.47], [5.02, 0.68, 5.71], [8.04, 0.01, 8.59], [0.33, 6.9, 0.57], [1.55, 7.65, 8.22], [8.33, 8.48, 0.11], [9.84, 7.88, 6.24], [7.35, 9.81, 3.52], [0.69, 3.09, 11.1], [3.5, 2.68, 2.02]], "Mg": [[9.23, 1.0, 0.33], [3.18, 5.51, 10.45], [3.65, 8.54, 0.59]], "O": [[0.82, 7.21, 5.78], [5.08, 5.93, 6.93], [0.09, 11.22, 9.43], [4.45, 3.54, 7.69], [3.5, 2.34, 4.56], [5.38, 0.99, 1.27], [4.48, 2.56, 10.12], [5.06, 5.22, 10.32], [0.15, 4.6, 1.62], [6.25, 11.05, 7.34], [3.1, 4.76, 5.78], [10.67, 4.65, 4.15], [3.73, 8.2, 7.26], [2.53, 7.3, 10.97], [0.55, 10.52, 0.61], [2.28, 10.0, 8.7], [8.72, 5.15, 5.8], [1.18, 6.42, 3.22], [9.77, 7.03, 1.84], [11.32, 8.6, 3.7], [1.75, 3.91, 3.66], [9.55, 10.23, 4.75], [6.15, 2.79, 3.07], [2.65, 4.05, 0.42], [5.85, 3.48, 0.73], [6.7, 8.66, 9.51], [4.23, 8.18, 2.35], [4.82, 10.05, 4.26], [1.98, 1.17, 1.58], [7.97, 1.89, 1.36], [2.81, 5.54, 8.4], [11.22, 2.77, 8.28], [9.39, 4.47, 8.79], [9.37, 6.54, 10.5], [6.38, 2.82, 5.69], [2.48, 8.63, 4.23], [1.1, 0.63, 7.21], [4.78, 7.49, 4.83], [0.14, 9.5, 7.32], [6.42, 0.12, 10.28], [9.42, 10.62, 10.8], [10.88, 1.51, 1.16], [9.66, 2.26, 10.25], [8.27, 5.3, 3.15], [8.62, 2.97, 4.2], [11.15, 8.65, 10.39], [0.17, 5.23, 10.17], [1.37, 2.89, 6.15], [7.89, 6.66, 7.97], [4.03, 0.94, 7.92], [2.24, 2.57, 8.77], [6.27, 8.32, 6.87], [8.51, 7.72, 4.23], [6.79, 10.15, 1.21], [7.25, 7.5, 1.99], [10.76, 6.67, 8.11], [4.43, 10.17, 11.27], [6.94, 3.46, 9.62], [9.4, 9.82, 2.19], [0.16, 11.17, 3.14], [8.56, 9.2, 7.77], [8.73, 2.16, 7.68], [7.1, 0.72, 4.34]], "Si": [[2.47, 3.44, 5.08], [5.77, 11.0, 0.32], [7.36, 8.15, 8.12], [9.66, 2.86, 8.77], [11.01, 10.21, 10.65], [1.17, 2.2, 7.59], [6.47, 2.21, 1.56], [1.16, 7.71, 4.31], [7.13, 2.33, 4.36], [3.87, 2.34, 8.65], [10.43, 9.95, 3.43], [10.2, 5.81, 9.34], [0.54, 4.9, 3.14], [5.62, 3.75, 10.46], [4.93, 7.52, 6.46], [4.07, 8.66, 3.87], [9.06, 4.55, 4.38], [3.77, 4.98, 7.26], [0.92, 10.64, 8.12], [8.51, 6.92, 2.83], [0.56, 0.4, 1.68]]}}, "density": {"method": "The volume that VASP's r²SCAN+rVV10 gave after the learned potential's quench.", "known_error": "It was 4% from the measured density (root mean square) in 45 oxide glasses and dense films.", "g_per_cm3": 3.75}, "thermal_conductivity": {"method": "Calculated by the harmonic theory of Allen and Feldman, in r²SCAN+rVV10 without spin, by our plane-wave PAW DFT code. That relaxed the cell's atoms again at its volume, to 0.003 eV/Å, and found its force constants by perturbation theory, at 500 eV and Γ. They were interpolated to 4×4×4 wavevectors, with the long-ranged forces of the Born charges. A mode's diffusivity sums its couplings to the others by the heat flux, and we gave that sum's delta function a Gaussian's standard deviation of 1.2 meV, which is four spacings of the lower half of the modes. The modes have Bose–Einstein statistics, and the structure is frozen at every temperature. Anharmonicity, the long free paths of sound waves, any electrons' heat and a film's interfaces are left out.", "known_error": "It usually reads low, and it failed its check on films. For about 55 bulk oxide glasses at room temperature, it gave a median 0.8 of the measured value, and 0.65 to 1.1 for eight in ten. About a quarter of those were measured as diffusivities, which we multiplied by our own heat capacities. For 19 oxide and nitride films the median was 0.8 too, but that range was 0.5 to 1.6, and it predicted the changes between one laboratory's films no better than assuming none. In–Zn and In–Ga–Zn oxides read 0.45 to 0.75, and no oxide of Hf or Zr could be checked. Other temperatures are nearly unchecked, and the cold values can be much lower still, as Si₃N₄'s was at 100 K.", "cautions": ["Some of these results are doubtful; see the notes after them."], "at_300_k_w_per_m_k": 0.671, "along_x_y_and_z_at_300_k_w_per_m_k": [0.643, 0.704, 0.666], "by_temperature_w_per_m_k": {"100 K": 0.376, "150 K": 0.492, "200 K": 0.572, "250 K": 0.629, "300 K": 0.671, "400 K": 0.728, "500 K": 0.763, "600 K": 0.785}, "notes_on_the_results": {"cautions": ["In this cell, some interpolated modes away from Γ are imaginary, and are left out."]}}, "dielectric_response": {"method": "Perturbation theory in r²SCAN+rVV10 by our DFT code, on a shifted 2×2×2 mesh, with the ions' part from the harmonic modes at Γ. One soft mode can dominate that part in a cell.", "known_error": "These weren't themselves checked against measurements. In 356 oxide cells both constants were a median 2% above those of a method in VASP, whose static constant erred by about 25% against measured oxides. That one was 1.6 to 1.8 times too high for five of nine films with much La or Zr, and only 0.4 to 0.6 of the four highest measured constants, those of Nb₂O₅, SrTa₂O₆, LaLuO₃ and a bismuth borate.", "electronic_dielectric_constant": 2.86, "static_dielectric_constant": 11.4, "mean_born_charges_e": {"K": 1.23, "La": 3.9, "Mg": 1.97, "O": -1.9, "Si": 3.19}}, "run_times": ["r²SCAN+rVV10 relaxation, perturbation theory with a field and Allen–Feldman sums in our DFT code (101 atoms): 596 s on 16 vCPUs (AMD EPYC)."]}